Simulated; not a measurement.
{"series": "Loss of OH from MF(OH)3 as a radical, in the gas", "what_changes": "the central atom, M", "about": "These values are gathered from the members' own records, and the series may have further members that aren't given here. A pair of members is compared in the methods that have both. The methods disagree on it if two put it in opposite orders, each by more than any stated margin, and it's otherwise too close to tell if one is within that margin. Signs are counted likewise. A percentage is null where the mean size is within the margin. Agreement between methods doesn't show that they're right.", "quantities": [{"quantity": "the reaction's enthalpy at 298 K, in kJ/mol", "methods_and_checks": [{"for": ["TiF(OH)3", "ZrF(OH)3", "HfF(OH)3"], "about": "Single points, in Gaussian bases, on PBE0-D3(BJ) structures, with shared vibrational and spin–orbit terms. CCSD(T) is in a triple-zeta basis, with MP2's correction to quadruple zeta. A member may never have been made. The check that follows covers only the members that are marked as within it. On 30 measured transition metals' bond enthalpies (nearly all to F, Cl or methyl, and none of them to Zr or Hf), ωB97M-V is off by a mean of 18 kJ/mol (4.8%), and passes the marks that were set beforehand."}, {"for": ["SiF(OH)3", "GeF(OH)3", "SnF(OH)3"], "about": "Single points, in Gaussian bases, on PBE0-D3(BJ) structures, with shared vibrational and spin–orbit terms. CCSD(T) is in a triple-zeta basis, with MP2's correction to quadruple zeta. A member may never have been made. The check that follows covers only the members that are marked as within it. On 36 measured main-group bond enthalpies (nearly all to H, halogens or alkyls, and none of them to Ga or In), ωB97M-V is off by a mean of 10 kJ/mol (3.1%), and passes the marks that were set beforehand."}], "members": [{"member": "TiF(OH)3", "ωB97M-V": 427.2, "PBE0-D3(BJ)": 430.0, "r²SCAN-D4": 458.4, "ωB97M(2)": 440.8, "CCSD(T)": 441.9}, {"member": "ZrF(OH)3", "ωB97M-V": 526.6, "PBE0-D3(BJ)": 511.6, "r²SCAN-D4": 513.7, "ωB97M(2)": 525.5, "CCSD(T)": 525.8}, {"member": "HfF(OH)3", "ωB97M-V": 544.7, "PBE0-D3(BJ)": 527.3, "r²SCAN-D4": 530.9, "ωB97M(2)": 542.7, "CCSD(T)": 549.3}, {"member": "SiF(OH)3", "ωB97M-V": 577.4, "PBE0-D3(BJ)": 550.4, "r²SCAN-D4": 549.3, "ωB97M(2)": 575.5, "CCSD(T)": 578.0}, {"member": "GeF(OH)3", "ωB97M-V": 429.1, "PBE0-D3(BJ)": 418.5, "r²SCAN-D4": 413.6, "ωB97M(2)": 440.4, "CCSD(T)": 446.4}, {"member": "SnF(OH)3", "ωB97M-V": 362.7, "PBE0-D3(BJ)": 349.0, "r²SCAN-D4": 345.4, "ωB97M(2)": 371.3, "CCSD(T)": 372.6}], "agreement": {"margin": 4.0, "all methods": {"on_each_member's_sign": {"agree": 6, "disagree": 0}, "on_each_pair's_order": {"agree": 14, "disagree": 1}}, "PBE0-D3(BJ) against ωB97M-V": {"on_each_member's_sign": {"agree": 6, "disagree": 0}, "on_each_pair's_order": {"agree": 14, "disagree": 0, "too_close_to_tell": 1}, "mean_difference": -13.5, "mean_absolute_difference_as_percent_of_the_mean_size": 3.0, "mean_absolute_difference_in_changes_between_members_as_percent_of_their_mean_size": 11.2}, "r²SCAN-D4 against ωB97M-V": {"on_each_member's_sign": {"agree": 6, "disagree": 0}, "on_each_pair's_order": {"agree": 14, "disagree": 0, "too_close_to_tell": 1}, "mean_difference": -9.4, "mean_absolute_difference_as_percent_of_the_mean_size": 4.1, "mean_absolute_difference_in_changes_between_members_as_percent_of_their_mean_size": 20.4}, "ωB97M(2) against ωB97M-V": {"on_each_member's_sign": {"agree": 6, "disagree": 0}, "on_each_pair's_order": {"agree": 14, "disagree": 0, "too_close_to_tell": 1}, "mean_difference": 4.75, "mean_absolute_difference_as_percent_of_the_mean_size": 1.3, "mean_absolute_difference_in_changes_between_members_as_percent_of_their_mean_size": 8.4}, "CCSD(T) against ωB97M-V": {"on_each_member's_sign": {"agree": 6, "disagree": 0}, "on_each_pair's_order": {"agree": 14, "disagree": 0, "too_close_to_tell": 1}, "mean_difference": 7.72, "mean_absolute_difference_as_percent_of_the_mean_size": 1.7, "mean_absolute_difference_in_changes_between_members_as_percent_of_their_mean_size": 9.1}}}, {"quantity": "the length of the bond that breaks, in Å", "methods_and_checks": ["Relaxed in PBE0-D3(BJ), in the DFT code. On 33 measured gas-phase bond lengths, PBE0-D3(BJ) is off by a mean of 0.009 Å (0.5%), and passes the marks that were set beforehand."], "members": [{"member": "TiF(OH)3", "PBE0-D3(BJ)": 1.79}, {"member": "ZrF(OH)3", "PBE0-D3(BJ)": 1.921}, {"member": "HfF(OH)3", "PBE0-D3(BJ)": 1.916}, {"member": "SiF(OH)3", "PBE0-D3(BJ)": 1.627}, {"member": "GeF(OH)3", "PBE0-D3(BJ)": 1.74}, {"member": "SnF(OH)3", "PBE0-D3(BJ)": 1.937}]}]}